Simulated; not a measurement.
{"formula": "Ti3SCl7", "space_group": "P3", "property": "band gap", "method": {"name": "HSE06, without phonons or spin–orbit coupling", "program": "dft", "known_error": "In our tests on 44 magnetic insulators of 3d metals, HSE06 missed the measured gap, mostly an edge of absorption, by 0.7 eV on average, and was usually too wide."}, "notes": ["The least direct gap is taken within one spin.", "HSE06 can hold up moments and open a false gap in a compound that is really a metal, as many with one d electron or a mixed valence are.", "The remaining notes are on the crystal's structure and ground state.", "r²SCAN+U+rVV10 can choose the wrong magnetic order, or give one to a crystal that really has none.", "A U can give moments to a compound with one d electron that really has none, as it does the metal SrVO₃, and VO₂, whose ions really pair.", "With a U, an order of the d orbitals can distort a crystal far more than it really does."], "values": {"band_gap_eV": 2.42, "gap_type": "indirect", "valence_top_at": "M", "conduction_bottom_at": "A", "least_direct_gap_eV": 2.47, "least_direct_gap_at": "L", "sizes_of_the_largest_moments_within_atomic_spheres_μB": {"Ti": 0.81}}, "structure": {"cell": {"a": 7.054, "c": 5.843}, "sites": [["Ti", "3d", 0.157, 0.3167, 0], ["S", "1a", 0, 0, 0.7553], ["Cl", "1b", "1/3", "2/3", 0.2452], ["Cl", "3d", 0.009, 0.5012, 0.7765], ["Cl", "3d", 0.3252, 0.1711, 0.2446]], "relaxed_in": "r²SCAN+U+rVV10 (U = 1.4 eV on Ti)", "starting_structure": "a calculated one, made by putting other elements into a structure from the Materials Project or the Crystallography Open Database and relaxing it with the learned potential PET-OMat"}, "ground_state": {"method": "r²SCAN+U+rVV10", "program": "dft", "energy_above_hull_meV_per_atom": 12, "band_gap_eV": 1.51, "magnetic_order": "ferromagnetic", "kind_of_order_is_decided_in_this_method": false}, "notes_on_the_results": {"notes": ["Both edges belong to the majority spin.", "The remaining notes are on the crystal's structure and ground state.", "The crystal's relaxation began in space group P3m1 with 11 atoms in the primitive cell, and didn't keep that symmetry."]}, "run_times": {"this_property": ["HSE06 single point with band energies, 2 runs (11 atoms, 36 k-points, spin-polarised): 49 s (bands at 1 k-point) and 62 s (bands at 6 k-points) on 16 vCPUs (AMD EPYC)."]}}